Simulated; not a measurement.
{"fragment": "SiH4", "formula": "SiH4", "covered_by": "(EtCp)*, 3 in the cell, or 1.9 a nm²", "abbreviations": {"EtCp": "ethylcyclopentadienyl, C7H9"}, "face": "CoSi(100)", "about": "Part of a network of reactions for the thermal atomic layer deposition of CoSi on itself. The slab was cut from the crystal at rev-vdW-DF2's lattice (a = 4.419 Å), and is 7.5 Å thick, with its lowest 50% of atoms held and Co and Si outermost. In rev-vdW-DF2 it had the lowest surface energy, by only 1 to 3%, of 29 endings of 6 low-index faces that aren't polar, each in its smallest cell, at chemical potentials midway between those of the film's equilibria with its two neighbouring solids. In rev-vdW-DF2's tests of this slab with Cl, CO and an adatom, a finer k-mesh than the energies' moved an energy of adsorption by up to 0.008 eV (0.5%), a wider cell (where the site was the same) by 0.005 eV (0.3%), and more held layers by 0.01 eV (0.7%), where the percentages are of those energies' mean size. The clean slab has no moment in rev-vdW-DF2, but r²SCAN+rVV10 has a magnetic state that is 20 meV an atom lower, which isn't used.", "method": "Plane-wave PAW DFT in our DFT code. rev-vdW-DF2 made the structures and vibrations, from starts that learned potentials proposed, and r²SCAN+rVV10, optB88-vdW and RPBE are single points on those structures. optB88-vdW is close kin to rev-vdW-DF2, so their agreement shows little. RPBE has no dispersion, so it binds large fragments too weakly, to the slab and to each other. A star marks what is adsorbed. Energies are electronic, with no zero-point energy unless they say so. PET-MAD ran with D3 dispersion. The slab is Co64Si64, with its lowest 64 atoms held, in a cell of 1.56 nm² by 27.5 Å, with a dipole correction. Its k-mesh is 2×2 shifted for structures and 2×2 shifted for energies, which are extrapolated from a Gaussian smearing of 0.2 eV. Each energy had a search for lower electronic states. rev-vdW-DF2's also tested for a magnet, and the other methods have spin only where it found one. In a bond or a structure the slab's atoms are marked (s) and the layer's (l), and z is from the slab's highest atom under the layer alone. Atoms count as bonded within 1.22 times the sum of their covalent radii plus 0.1 Å, and hollows of different stacking aren't told apart. Wavenumbers are with the slab held still, so by the reduced mass the stretch of a bond to one of its atoms is too low, by up to about half where that atom is much the lighter. The layer is held still too, so the stretch of a heavy atom's bond to one of its light atoms can be several times too low. The layer's copies are spectators, and whatever the equation names is added to them. Every structure has that same count, which stay whole on the slab but are arranged anew, and its energy is taken against the layer alone, as its own search arranged it, which needn't be the lowest way. What is added can squeeze the spectators into the rest of a small cell, which can cost more than on a wide face at this coverage. Only a metal atom that is added, bare or in a complex, may bond to spectators, and not if one of its ligands is their like. Any other bond to one counts as another species, and so as another step. Whether such a layer would form, or last at a process's temperature, isn't tested here.", "the_layer_alone_in_rev-vdW-DF2": {"copies_by_their_bonds": {"C to 1 Co (×2); C to 1 Si": 3}}, "known_errors": ["Against 9 binding energies of H, O and small molecules on Ru, Rh and Ir, derived from measurements, the mean absolute error was 0.33 eV (29% of the mean size) in rev-vdW-DF2, 0.49 (43%) in r²SCAN+rVV10, 0.33 (29%) in optB88-vdW and 0.29 (25%) in RPBE. In rev-vdW-DF2, all of them were too strong. RPBE's error is mostly that of NH₃ and two alkanes, which it binds too weakly or not at all. In rev-vdW-DF2, 7 differences between them of over 0.2 eV (0.61 on average) were 25% off, and 100% had the right sign. So rev-vdW-DF2 missed our pass mark (0.2 eV and 25%, with differences under 50% off and 85% right in sign). Trends between faces are barely tested. No measured case had a halogen, a precursor or a large ligand, or was on Mo or a compound.", "That check is of clean faces. Among spectators only two values were checked, water's binding among O on Ru and CO's barrier to burning among O on Rh (with 0.44 of a layer, against the measured 0.5), and the mean absolute error was 0.18 eV (20% of the mean size) in rev-vdW-DF2, 0.33 (37%) in r²SCAN+rVV10, 0.18 (21%) in optB88-vdW and 0.27 (30%) in RPBE. These are too few for a pass.", "A lower arrangement may exist. A fragment that is no step's reactant has seldom had such a start.", "Of 161 random states and tops on covered faces, a search twice as long from another seed found one lower by over 0.1 eV for 29 (18%), by 1.12 eV at most, and only a higher one for 25. It found one for 1 of the 2 that had none.", "In 14 random cases with no spin in the narrower cells, VASP's r²SCAN+rVV10 gave the saddles' heights over their two ends within 0.008 eV of this program's on average (1.0% of their mean size), and 0.04 eV at worst."], "search": "The learned potential PET-MAD relaxed 56 starts, and then 48 changes to the lowest. The starts brought the free molecule down onto the layer or into a hole in it, or took its poses from the clean face, so a lower form may lie behind a barrier. Some were set aside, as it broke up (8 starts). Another learned potential relaxed the lowest again. DFT relaxed 5 of the proposed structures.", "reaction": "SiH4(g) → SiH4*", "its_energy_eV": {"covered": {"rev-vdW-DF2": -1.21, "r²SCAN+rVV10": -1.38, "optB88-vdW": -1.2, "RPBE": -0.53, "range": "0.85 eV, 79% of their mean size (0.18 eV without RPBE)", "signs": "agree"}}, "entrance": "PET-MAD pressed the molecule through the layer onto the slab and lifted it off in several ways, and DFT relaxed only the highest point of the lowest one or two, with the height of its centre held and springs that keep its bonds from stretching far, which can raise it. A point whose layer then moved by over 0.8 Å is passed over, so the easiest way in may be lower. It lay 6.2 Å from the slab, and at -0.11 eV against the free molecule in rev-vdW-DF2. So no clear barrier over the gas was seen, but the potential may hide one further in. The layer moved by up to 0.4 Å in that relaxation, so a point further in may lie higher.", "in_rev-vdW-DF2": {"bonded": "Si to 1 Co; H to 1 Co", "bonds_to_the_slab_Å": {"Si1–Co(s)": [2.31], "H2–Co(s)": [1.51]}, "own_bonds_Å": {"Si1–H2": 1.87, "Si1–H3": 1.5, "Si1–H4": 1.51, "Si1–H5": 1.51}, "bader_charge_e": -0.11, "bader_charges_e": {"Si1": 2.13, "H2": -0.27, "H3": -0.66, "H4": -0.65, "H5": -0.66}, "work_function_eV": {"the_layer_alone": 4.06, "with_it": 4.22}, "wavenumbers_cm-1": "63 93 136 265 425 516 576 758 888 915 931 1884 2026 2070 2098", "to_the_nearest_spectators_Å": ["H3–H(l) 2.17", "H5–H(l) 2.37", "H2–H(l) 2.48"], "structure_Å": "Si1 0.00 0.00 2.15; H2 0.75 1.45 1.23; H3 -0.87 0.91 2.98; H4 -0.69 -1.34 2.27; H5 1.26 -0.16 2.97; Co(s) 0.31 0.72 -0.02; H(l) -2.27 2.52 3.33; H(l) 2.13 -2.15 3.93; H(l) 2.14 2.64 2.91"}, "notes": ["So that value says nothing of the layer's effect, and isn't given."], "doubts": ["Some of these results are doubtful; see the notes after them."], "notes_on_the_results": {"doubts": ["On PET-MAD 8 of 56 starts of SiH4* broke up, so it may split where it reaches the slab, as most of those starts put it in a ready hole in the layer. Its state is only the lowest that stayed whole."]}, "run_times": ["a search for a fragment's layers with the learned potential PET-MAD (288 atoms): 15,707 s on 16 vCPUs (AMD EPYC).", "anneals by molecular dynamics, and relaxations with a learned potential, and not DFT (176 atoms): 137 s on one shared H100.", "relaxations with a learned potential, and not DFT, 2 runs (176 to 181 atoms): 2 to 3 s each on one shared H100.", "rev-vdW-DF2 relaxation of a slab in our DFT code, 9 runs (176 to 181 atoms): 229 to 781 s each on 16 vCPUs (AMD EPYC, Intel Xeon).", "rev-vdW-DF2 single point on a slab in our DFT code, with a search for lower electronic states, 6 runs (176 to 181 atoms): 63 to 3,667 s each on 16 vCPUs (AMD EPYC, Intel Xeon).", "a search for a fragment's poses with the learned potential PET-MAD (133 atoms): 581 s on 16 vCPUs (AMD EPYC).", "a search for a fragment's poses among spectators with the learned potential PET-MAD (181 atoms): 3,075 s on 16 vCPUs (Intel Xeon).", "r²SCAN+rVV10 single point on a slab in our DFT code, with a search for lower electronic states, 4 runs (176 to 181 atoms): 252 to 634 s each on 16 vCPUs (AMD EPYC, Intel Xeon).", "optB88-vdW single point on a slab in our DFT code, with a search for lower electronic states, 4 runs (176 to 181 atoms): 79 to 134 s each on 16 vCPUs (AMD EPYC, Intel Xeon).", "RPBE single point on a slab in our DFT code, with a search for lower electronic states, 4 runs (176 to 181 atoms): 55 to 72 s each on 16 vCPUs (AMD EPYC, Intel Xeon).", "rev-vdW-DF2 force constants of an adsorbate by finite differences in our DFT code (181 atoms): 1,356 s on 16 vCPUs (Intel Xeon).", "rev-vdW-DF2 relaxation with a molecule's height held in our DFT code, with the learned potential PET-MAD choosing the steps, 2 runs (181 atoms): 214 to 577 s each on 16 vCPUs (AMD EPYC, Intel Xeon)."]}